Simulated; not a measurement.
{"formula": "Cu2Al2Te3Se", "space_group": "C2", "property": "point defect", "of": {"defect": "Te vacancy", "site": ["Te", "2a", 0, 0.7421, 0]}, "method": {"name": "HSE06 supercell at one k-point, with the atoms held where r²SCAN+rVV10 left them after a search in PBEsol, and corrected for its size", "program": "VASP 6.6.1, with our DFT code for the band gap and the permittivities, and pydefect 0.10.1 for the correction", "known_error": "Seven anion vacancies' levels were 0.5 eV from measured ones on average."}, "notes": ["Charges from +2 to −2 were calculated, in a supercell of 48 atoms whose images lie 11.0 Å apart. There, at one mean-value k-point, away from Γ, VASP relaxed 15 defect structures with PBEsol, and then, with r²SCAN+rVV10, the best at each charge that the defect held. A relaxation stops, often at its first step in the second functional, once it is predicted to gain under 4 meV more in the first or 8 meV in the second, and that gain is counted. One that runs out of steps may have up to 50 meV left. The size correction (after Kumagai and Oba) uses a static permittivity of 9.7 to 10.1 by axis. Of two sites it is on the one that is lowest at a charge of +2, by 0.40 eV in PBEsol. Its other charges were started only there, and on another site its levels may differ.", "The remaining notes are on the crystal's structure and ground state.", "r²SCAN+rVV10 puts Cu's and Ag's filled d levels too high, so such a compound's gap is typically 0.6 to 1.1 eV too narrow, and can close."], "caution": "Some of these results are doubtful; see the notes after them.", "values": {"host_band_gap_eV": 2.05, "stable_charges": [2, 0, -2], "further_charges_may_be_stable": true, "transition_levels": [{"charges": "+2/0", "above_valence_band_eV": 0.27, "below_conduction_band_eV": 1.77}, {"charges": "0/-2", "above_valence_band_eV": 1.29, "below_conduction_band_eV": 0.76}]}, "structure": {"cell": {"a": 13.076, "b": 5.901, "c": 5.909, "beta": 116.39}, "sites": [["Cu", "4c", 0.1195, 0, 0.8569], ["Al", "4c", 0.1204, 0.474, 0.3827], ["Te", "2a", 0, 0.7421, 0], ["Te", "4c", 0.2498, 0.7359, 0.7594], ["Se", "2b", 0, 0.236, 0.5]], "relaxed_in": "r²SCAN+rVV10", "starting_structure": "a calculated one from the Open Quantum Materials Database"}, "ground_state": {"method": "r²SCAN+rVV10", "program": "our DFT code", "energy_above_hull_meV_per_atom": 13, "magnetic_order": "none"}, "notes_on_the_results": {"notes": ["VASP then ran HSE06 on five of the defect's structures and on the perfect cell, with the atoms held. Those are the states that were stable in r²SCAN or might become so, and the hybrid hasn't tested any other charge. The valence-band top is the perfect cell's highest level, moved by r²SCAN's step from its k-point to the true top, and the gap of 2.0 eV is HSE06's by our DFT code. These values leave out spin–orbit coupling, which narrows the ground state's gap by 0.10 eV.", "As the Fermi level rises through the gap, the defect's charge seems to go from +2 to 0, then −2. (+2/0) lies 0.27 eV above the valence-band top and 1.77 eV below the conduction-band bottom. It takes more than one electron at once (negative U), and there the charge +1 lies 0.63 eV higher. (0/−2) lies 1.29 eV above the valence-band top and 0.76 eV below the conduction-band bottom. It takes more than one electron at once (negative U), and there the charge −1 lies 0.50 eV higher.", "Counting from the valence-band top, the study from r²SCAN+rVV10's energies, in the same gap, has (+2/0) at 0.35 eV; (0/−2) at 1.16 eV.", "At a charge of +2, one Al atom nearby moves 1.3 Å away from the site, and then has 1 Se at 2.37 Å, 2 Te at 2.57 to 2.61 Å and 1 Cu at 2.68 Å, while one other Al atom moves 1.3 Å away from the site. At a charge of 0, its 2 nearest Cu (at first 2.58 Å away) move about 0.55 Å outwards, and its 2 nearest Al (at first 2.63 Å away) move about 0.5 Å inwards. At a charge of −2, one Cu atom nearby moves 2.8 Å, into the empty site, and then has 2 Al at 2.32 to 2.38 Å and 1 Cu at 2.38 Å, while one other Cu atom moves 1.6 Å.", "That near the valence-band top, and at so high a charge, (+2/0) may not lie in the gap at all, given the error of the correction for the cell's size.", "At a charge of −2 it has in effect become Cu on Te's site beside a vacancy of Cu. No barrier to that change was calculated, so a plain vacancy may persist, with other levels. Only the nearest neighbours are listed, so longer bonds may be left out.", "The study in r²SCAN has these doubts, which the hybrid hasn't tested. A separate search, for the crystal's doping limits, found this defect lower, with a formation energy at the valence-band top of 3.73 eV at a charge of −1, though perhaps on another site. So a stable charge or a level may be missing or wrong here."]}, "run_times": {"this_property": ["Our DFT code, r²SCAN single point, 2 runs (8 atoms): 12 s (48 k-points) and 21 s (200 k-points) on 4 vCPUs (AMD EPYC).", "Our DFT code, r²SCAN single point with band energies, 3 runs (8 atoms): from 11 s (48 k-points, bands at 20 k-points) to 24 s (48 k-points, bands at 106 k-points) on 4 vCPUs (AMD EPYC), summing to 57 s.", "Our DFT code, HSE06 single point with band energies (8 atoms, 75 k-points, bands at 3 k-points): 2.0 min on 16 vCPUs (AMD EPYC).", "Our DFT code, r²SCAN DFPT Γ-point phonons, permittivity and Born charges with their ground state (8 atoms, 128 k-points, further k-points of its own for the field's response): 1.7 min on 16 vCPUs (AMD EPYC).", "pydefect, finite-size charge corrections, 19 runs: 2 to 3 s each on 4 vCPUs, summing to 46 s.", "Its runs, timed or not, include those on the perfect crystal, and the semilocal search for the defect's structures."]}}